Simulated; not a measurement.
{"material": "amorphous Nb₇₈La₈Ta₈Si₆ oxide", "family": "optical oxide films and glasses", "design": {"base": "Nb", "second": "La", "second_percent": 8, "third": "Si", "third_percent": 6, "fourth": "Ta", "fourth_percent": 8}, "nominal_atomic_percent": {"La": 2.36, "Nb": 23.01, "O": 70.5, "Si": 1.77, "Ta": 2.36}, "method": "One cell of this glass, which learned potentials quenched from the melt and DFT then relaxed. One cell's values scatter about the glass's. Springs kept the hot anions from pairing. So fast a quench leaves more disorder than a real glass has, and the composition may really crystallise or unmix. VASP then calculated the cells in r²SCAN+rVV10 at one k-point, without spin. A learned potential proposes how the ions follow a strain or a field, and directions in which it slides are pinned. That can leave one cell's modulus a fifth too high. The moduli are Voigt's averages, an upper bound. Neighbours are counted within 1.32 times the cation's usual distance to its three nearest anions, and their means are over the cations. The mean bond length averages each kind of bond's median. The formation energy is from the elements' crystals and molecules, with no correction. The electrons' responses are plain r²SCAN's. The spectrum is of independent electrons on a finer mesh, with the empty bands raised by HSE06's shift. Tauc's line is fitted where α is 30,000 to 200,000 per cm, and no gap is given where it ends well below the cells' lowest transitions. The index is at 633 nm, from ε∞ in a finite field, with that spectrum's dispersion.", "check_against_measurements": {"summary": "Against measurements on dense films and bulk glasses of oxides and oxynitrides, this method's mean error, and its root-mean-square error in a change, were: density 1% low and 5% (45 cases); Young's modulus 18% low and 21% (29 cases); index 1% high and 3% (34 cases); dielectric constant κ 3% low and 37% (76 cases); Tauc gap 13% low and 23% (31 cases, and 1 with no value). Over amorphous materials of all sorts, they were 1% high and 2% for 50 bond lengths, and 1% high and 13% for 53 coordination numbers. No formation energy or thermal conductivity was compared.", "properties": {"density": {"bar": "met", "least_change_taken_as_resolved": "12%"}, "Young's modulus": {"bar": "missed, with an error in a change of 21% (23% among films), against a bar of 11% and 64% for predicting no change", "least_change_taken_as_resolved": "26%"}, "refractive index": {"bar": "missed, with an error in a change of 4.1% among films, against a bar of 3.5% and 19% for predicting no change", "least_change_taken_as_resolved": "7%"}, "dielectric constant κ": {"bar": "missed, with an error in a change of 37% (45% among films), against a bar of 15% and 90% for predicting no change", "least_change_taken_as_resolved": "57%"}, "Tauc gap": {"bar": "missed, with an error in a change of 23%, against a bar of 9% and 39% for predicting no change", "least_change_taken_as_resolved": "26%"}, "mean bond length": {"bar": "missed, with an error in a change of 2.7% among films, against a bar of 2% and 22% for predicting no change", "least_change_taken_as_resolved": "4%"}, "mean coordination number": {"bar": "missed, with an error in a change of 13% (15% among films), against a bar of 10% and 69% for predicting no change", "least_change_taken_as_resolved": "17%"}}}, "atoms_in_the_cell": {"La": 2, "Nb": 23, "O": 70, "Si": 1, "Ta": 3}, "density_g_per_cm3": 4.762, "youngs_modulus_gpa": 69.082, "mean_coordination": 5.552, "mean_bond_length_angstrom": 1.996, "formation_energy_ev_per_atom": -2.933, "static_dielectric_constant": 21.988, "refractive_index": 2.128, "tauc_gap_ev": 4.266, "bulk_modulus_gpa": 46.687, "shear_modulus_gpa": 27.558, "electronic_dielectric_constant": 4.304, "hse06_gap_between_levels_at_gamma_ev": 4.371, "failures": [], "structure_from_the_learned_potential": {"cubic_cell_side_angstrom": 11.358, "positions_angstrom": {"La": [[4.83, 8.897, 7.607], [10.059, 2.344, 4.089]], "Nb": [[10.591, 6.574, 8.279], [2.803, 1.426, 3.26], [3.473, 1.993, 6.761], [6.675, 0.417, 5.468], [1.654, 10.348, 7.95], [8.091, 10.757, 2.905], [7.809, 5.037, 8.136], [4.474, 9.427, 3.633], [9.603, 5.095, 1.484], [0.806, 2.894, 1.191], [8.654, 1.46, 8.407], [6.368, 4.084, 0.883], [4.36, 5.361, 5.325], [8.449, 9.472, 7.263], [10.21, 8.407, 11.351], [7.797, 5.2, 4.608], [5.341, 1.339, 9.838], [6.958, 7.375, 10.024], [4.743, 10.012, 11.189], [0.206, 3.721, 7.4], [1.075, 8.324, 3.007], [10.921, 10.335, 4.957], [9.823, 0.773, 0.513]], "O": [[9.148, 10.848, 8.245], [7.114, 5.516, 6.507], [8.34, 8.424, 10.823], [7.151, 8.324, 8.222], [2.997, 0.096, 7.34], [10.954, 0.714, 5.42], [4.727, 4.893, 1.58], [7.594, 5.917, 2.725], [3.374, 1.39, 10.045], [7.85, 3.255, 8.55], [9.935, 4.859, 3.379], [2.151, 4.2, 1.668], [3.888, 2.949, 3.204], [4.366, 6.812, 6.38], [0.22, 6.683, 6.553], [7.143, 0.899, 9.385], [2.914, 10.331, 0.06], [6.619, 10.277, 6.661], [4.095, 9.496, 5.347], [5.332, 8.325, 10.132], [0.336, 0.657, 0.853], [7.909, 1.281, 6.68], [5.597, 7.704, 3.614], [4.877, 1.972, 8.088], [1.815, 2.716, 7.49], [4.95, 10.693, 9.372], [1.041, 10.147, 3.751], [0.034, 4.246, 5.569], [10.967, 8.216, 4.395], [9.914, 10.918, 3.153], [3.891, 3.84, 6.295], [5.753, 2.951, 10.839], [8.983, 9.916, 5.47], [1.102, 2.507, 10.769], [6.541, 6.618, 0.456], [5.441, 9.026, 1.409], [6.339, 10.431, 3.907], [8.815, 6.347, 9.264], [9.694, 5.015, 7.459], [0.519, 5.095, 8.659], [9.727, 8.148, 7.532], [9.588, 1.488, 10.244], [0.87, 6.426, 3.432], [0.978, 2.135, 3.094], [10.097, 2.432, 1.62], [2.582, 1.532, 1.285], [2.576, 1.463, 5.142], [6.798, 3.028, 2.158], [10.349, 2.387, 7.808], [0.966, 11.157, 9.507], [0.351, 8.517, 1.327], [7.906, 0.983, 4.056], [6.386, 5.717, 9.238], [2.958, 8.411, 2.943], [8.32, 3.561, 5.022], [8.069, 0.264, 1.275], [10.09, 10.25, 11.344], [3.763, 11.147, 3.068], [11.074, 7.68, 9.87], [8.062, 8.845, 2.42], [0.433, 9.837, 6.62], [2.576, 8.887, 8.376], [5.891, 4.918, 4.416], [9.678, 6.896, 1.133], [5.137, 1.324, 5.573], [3.265, 5.42, 3.78], [11.167, 4.561, 0.713], [9.086, 6.541, 5.108], [5.421, 0.296, 0.266], [8.232, 4.481, 0.366]], "Si": [[3.505, 4.409, 2.509]], "Ta": [[10.942, 6.219, 4.84], [1.955, 0.667, 10.958], [6.71, 7.588, 2.123]]}}, "structure_relaxed_by_dft": {"cubic_cell_side_angstrom": 11.27, "positions_angstrom": {"La": [[4.703, 8.901, 7.564], [10.053, 2.303, 4.114]], "Nb": [[10.447, 6.539, 8.213], [2.861, 1.425, 3.216], [3.443, 1.972, 6.711], [6.619, 0.465, 5.414], [1.542, 10.275, 7.901], [8.068, 10.653, 2.918], [7.683, 4.942, 7.975], [4.474, 9.312, 3.58], [9.516, 5.012, 1.438], [0.89, 2.987, 1.215], [8.576, 1.397, 8.417], [6.358, 4.173, 0.837], [4.604, 5.313, 5.447], [8.321, 9.396, 7.121], [10.088, 8.373, 0.003], [7.759, 5.047, 4.464], [5.267, 1.374, 9.805], [6.858, 7.305, 9.884], [4.673, 9.938, 11.113], [0.184, 3.681, 7.373], [1.101, 8.177, 2.946], [10.86, 10.217, 4.892], [9.747, 0.836, 0.613]], "O": [[9.06, 10.708, 8.174], [6.8, 5.368, 6.367], [8.212, 8.351, 10.742], [7.034, 8.251, 8.104], [2.929, 0.055, 7.274], [10.962, 0.667, 5.429], [4.756, 4.962, 1.639], [7.603, 5.811, 2.555], [3.318, 1.421, 9.963], [7.752, 3.198, 8.491], [9.79, 4.789, 3.393], [2.23, 4.258, 1.749], [3.963, 2.925, 3.19], [4.402, 6.802, 6.43], [0.184, 6.61, 6.507], [7.099, 0.862, 9.423], [2.838, 10.257, 0.065], [6.512, 10.195, 6.558], [4.022, 9.372, 5.275], [5.232, 8.25, 10.047], [0.355, 0.687, 0.913], [7.818, 1.249, 6.674], [5.653, 7.61, 3.594], [4.894, 1.874, 8.008], [1.81, 2.715, 7.464], [4.886, 10.629, 9.325], [1.07, 10.001, 3.702], [0.031, 4.172, 5.541], [10.845, 8.112, 4.313], [9.909, 10.943, 3.092], [3.977, 3.808, 6.346], [5.669, 2.997, 10.766], [8.867, 9.88, 5.31], [1.1, 2.554, 10.705], [6.485, 6.506, 0.399], [5.445, 8.935, 1.389], [6.302, 10.339, 3.865], [8.675, 6.298, 9.13], [9.542, 4.963, 7.34], [0.415, 5.061, 8.649], [9.546, 8.036, 7.351], [9.538, 1.49, 10.226], [0.851, 6.299, 3.397], [1.028, 2.173, 3.071], [10.026, 2.543, 1.628], [2.621, 1.581, 1.273], [2.541, 1.493, 5.104], [6.878, 3.117, 2.096], [10.251, 2.34, 7.772], [0.879, 11.129, 9.449], [0.376, 8.415, 1.279], [7.854, 1.0, 4.021], [6.301, 5.624, 9.13], [2.979, 8.274, 2.86], [8.275, 3.461, 5.076], [7.983, 0.279, 1.306], [9.981, 10.202, 0.088], [3.754, 11.027, 3.02], [10.908, 7.736, 9.725], [8.082, 8.761, 2.375], [0.364, 9.652, 6.566], [2.448, 8.835, 8.406], [5.91, 4.792, 4.174], [9.613, 6.824, 1.101], [5.064, 1.356, 5.462], [3.388, 5.369, 3.961], [11.167, 4.634, 0.74], [8.916, 6.471, 5.072], [5.343, 0.303, 0.314], [8.234, 4.466, 0.204]], "Si": [[3.585, 4.441, 2.621]], "Ta": [[10.796, 6.151, 4.794], [1.898, 0.678, 10.895], [6.71, 7.508, 2.061]]}}, "run_times": ["melt and quench on the learned potential PET-MAD-S 1.6 (with VASP's single points, to correct its pressure), 6 runs (99 to 102 atoms): 3,973 to 7,757 s each on 4 vCPUs (AMD EPYC, Intel Xeon).", "r²SCAN+rVV10 relaxation in VASP, 6 runs (99 to 102 atoms): 760 to 2,046 s each on 16 vCPUs (AMD EPYC, Intel Xeon).", "r²SCAN response to a field in VASP, 4 runs (99 to 102 atoms): 2,176 to 4,340 s each on 16 vCPUs (AMD EPYC, Intel Xeon).", "r²SCAN response to a field in VASP (again, by damped steps, as the Born charges had missed their sum rule), 4 runs (99 to 102 atoms): 5,852 to 8,224 s each on 16 vCPUs (AMD EPYC).", "r²SCAN+rVV10 force constants in VASP, 4 runs (99 to 102 atoms): 646 to 1,356 s each on 16 vCPUs (AMD EPYC, Intel Xeon).", "r²SCAN+rVV10 elastic constants in VASP, 6 runs (99 to 102 atoms): 994 to 2,352 s each on 16 vCPUs (AMD EPYC, Intel Xeon).", "HSE06 levels in VASP, 4 runs (99 to 102 atoms): 285 to 461 s each on 16 vCPUs (AMD EPYC, Intel Xeon).", "r²SCAN optical spectrum in VASP, 4 runs (99 to 102 atoms): 852 to 1,741 s each on 16 vCPUs (AMD EPYC, Intel Xeon)."]}